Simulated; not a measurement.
{"formula": "Li3Ca2US6", "space_group": "C2/m", "property": "effective masses", "method": {"name": "r²SCAN without spin–orbit coupling or phonons, as the bare bands' conductivity masses, averaged over each edge's carriers at 300 K", "program": "The DFT code and BoltzTraP2 26.3.1"}, "notes": ["A carrier's mass is the harmonic mean over directions.", "The distance to the next band is the least at one k-point, among the states within 0.1 eV of the edge.", "The moments are held in their order, which a real crystal may have lost at 300 K. Another order, even of nearly the same energy, can halve or double a heavy mass.", "Values are capped at 50 mₑ. A heavier mass is only rough, and the interpolation's noise can make it far too light.", "In reality an actinide's 5f bands are much changed by spin–orbit coupling and by correlation, which are left out, so the figures for any edge that is made of them are only a rough guide.", "The remaining notes are on the crystal's structure and ground state.", "A partly filled 5f shell has several states in r²SCAN, and a calculation can end in one that is up to 0.1 eV per atom above the lowest, with another gap and another ranking of the magnetic orders.", "The ground state's moments on uranium are the spins alone, without the orbital moments that spin–orbit coupling brings. The real moments on uranium, and their order, may be quite different, or they may vanish.", "r²SCAN puts the filled 5f levels of uranium too high and the empty ones too low, so the real gap may be much wider than r²SCAN's.", "With spin–orbit coupling a gap in r²SCAN is usually too narrow, so it needn't be nearer the real one than the gap without.", "r²SCAN can choose the wrong magnetic order, or give one to a crystal that really has none."], "caution": "Some of these results are doubtful; see the notes after them.", "structure": {"cell": {"a": 6.814, "b": 11.907, "c": 6.536, "beta": 109.8}, "sites": [["Li", "2a", 0, 0, 0], ["Li", "4g", 0, 0.3507, 0], ["Ca", "4h", 0, 0.1683, 0.5], ["U", "2d", 0, 0.5, 0.5], ["S", "4i", 0.2636, 0, 0.7444], ["S", "8j", 0.2367, 0.3444, 0.7511]], "relaxed_in": "r²SCAN", "starting_structure": "a calculated one from the Alexandria database"}, "values": {"electron_mass_mₑ": 6.9, "electron_masses_by_direction_mₑ": {"along a": 4.3, "along b": 5.2, "normal to the ab plane": "over 50"}, "electron_density_of_states_mass_mₑ": 16, "effective_density_of_conduction_states_at_300_K_per_cm3": 1.7e+21, "distance_to_the_next_conduction_band_of_its_spin_eV": 0.0, "hole_mass_mₑ": "over 50", "hole_masses_by_direction_mₑ": {"at 2° from a": "over 50", "along b": "over 50", "at 2° from the normal to the ab plane": "over 50"}, "hole_density_of_states_mass_mₑ": 25, "effective_density_of_valence_states_at_300_K_per_cm3": 3.2e+21, "distance_to_the_next_valence_band_of_its_spin_eV": 0.65}, "ground_state": {"method": "r²SCAN", "program": "dft", "energy_above_hull_meV_per_atom": 0, "magnetic_order": "antiferromagnetic"}, "notes_on_the_results": {"notes": ["Electrons: 4.28 mₑ along a, 5.19 along b and 120 normal to the ab plane, with a harmonic mean of 6.90. Their density-of-states mass, with all bands and valleys, is 16.5 mₑ. At the edge's own wavevector, the next band of its spin lies 0.02 eV higher. Among the states within 0.1 eV of the edge, that vertical distance falls to zero.", "Holes: 950 mₑ at 2° from a, 1200 along b and 3300 at 2° from the normal to the ab plane, with a harmonic mean of 1400. Their density-of-states mass, with all bands and valleys, is 25.4 mₑ. At the edge's own wavevector, the next band of its spin lies 0.83 eV lower. Among the states within 0.1 eV of the edge, that vertical distance falls to about 0.65 eV.", "The gap of these bands, 1.53 eV, is well under HSE06's, 2.97, so their edges may be other states than the real ones, or have other shapes.", "The magnetic cell is twice as large as the crystal's primitive cell. That folds the bands, so the next band can be the same one, brought from another wavevector."], "on_the_method": {"known_error": "We have no test on magnets or on bands as narrow as its electrons' and holes', whose masses depend strongly on the functional, and whose real carriers often hop as small polarons."}}, "run_times": {"this_property": ["r²SCAN single point with band energies, 5 runs (24 atoms, 96 k-points, spin-polarised): from 21 s (bands at 39 k-points) to 3.2 min (bands at 320 k-points) on 16 vCPUs, summing to 7.8 min.", "BoltzTraP2, band interpolation and Boltzmann transport (24 atoms, 20 bands, 521 irreducible k-points): 6 s on 4 vCPUs (Intel Xeon).", "Together these used 2.1 vCPU-hours."]}}